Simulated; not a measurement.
{"formula": "Ba2PuNbO6", "space_group": "C2/m", "property": "effective masses", "method": {"name": "r²SCAN without spin–orbit coupling or phonons, as the bare bands' conductivity masses, averaged over each edge's carriers at 300 K", "program": "The DFT code and BoltzTraP2 26.3.1"}, "notes": ["A carrier's mass is the harmonic mean over directions.", "The distance to the next band is the least at one k-point, among the states within 0.1 eV of the edge.", "A density-of-states mass is that of one band with both spins which would hold as many carriers.", "The moments are held in their order, which a real crystal may have lost at 300 K. Another order, even of nearly the same energy, can halve or double a heavy mass.", "In reality an actinide's 5f bands are much changed by spin–orbit coupling and by correlation, which are left out, so the figures for any edge that is made of them are only a rough guide.", "Coordinates of k are in the reciprocal axes of the conventional cell.", "The remaining notes are on the crystal's structure and ground state.", "A partly filled 5f shell has several states in r²SCAN, and a calculation can end in one that is up to 0.1 eV per atom above the lowest, with another gap and another ranking of the magnetic orders.", "r²SCAN puts the filled 5f levels of plutonium too high and the empty ones too low, so the real gap may be much wider than r²SCAN's, as it was by 1.5 to 2 eV in our tests of three dioxides.", "The ground state's two gaps alone don't show whether spin–orbit coupling has inverted the bands.", "With spin–orbit coupling a gap in r²SCAN is usually too narrow, unless the bands are inverted, so it needn't be nearer the real one than the gap without.", "r²SCAN can choose the wrong magnetic order, or give one to a crystal that really has none."], "caution": "Some of these results are doubtful; see the notes after them.", "structure": {"cell": {"a": 10.48, "b": 6.01, "c": 6.077, "beta": 124.95}, "sites": [["Ba", "4i", 0.2488, 0, 0.7441], ["Pu", "2a", 0, 0, 0], ["Nb", "2d", 0, 0.5, 0.5], ["O", "4i", 0.27, 0, 0.2122], ["O", "8j", 0.0314, 0.2651, 0.3007]], "relaxed_in": "r²SCAN", "starting_structure": "a calculated one, made by putting other elements into a structure from the Materials Project or the Crystallography Open Database and relaxing it with the learned potential PET-OMat"}, "values": {"electron_mass_mₑ": 0.63, "electron_masses_by_direction_mₑ": {"along b": 0.42, "along c": 0.43, "normal to the bc plane": 12}, "electron_density_of_states_mass_mₑ": 0.94, "effective_density_of_conduction_states_at_300_K_per_cm3": 2.3e+19, "conduction_bottom_at": "zone-boundary point k = (1, 0, 0)", "distance_to_the_next_conduction_band_of_its_spin_eV": 0.08, "distance_to_the_conduction_bottom_of_the_other_spin_eV": 0.34, "hole_mass_mₑ": 15, "hole_masses_by_direction_mₑ": {"at 5° from the normal to the bc plane": 9.4, "along b": 20, "at 5° from c": 22}, "hole_density_of_states_mass_mₑ": 9.9, "effective_density_of_valence_states_at_300_K_per_cm3": 7.8e+20, "valence_top_at": "zone-boundary point k = (0.5, 0.5, −0.5)", "distance_to_the_next_valence_band_of_its_spin_eV": 0.0, "distance_to_the_valence_top_of_the_other_spin_eV": "over 3"}, "ground_state": {"method": "r²SCAN", "program": "dft", "energy_above_hull_meV_per_atom": 0, "magnetic_order": "ferromagnetic", "kind_of_order_is_decided_in_this_method": false}, "notes_on_the_results": {"notes": ["Spin–orbit coupling, which is left out, takes much of r²SCAN's gap, so the real masses may be far from these, and even several times lighter.", "Holes, whose edge lies at the zone-boundary point k = (0.5, 0.5, −0.5): 9.41 mₑ at 5° from the normal to the bc plane, 20.2 along b and 21.7 at 5° from c, with a harmonic mean of 14.9. Their density-of-states mass, that of one band with both spins which would hold as many carriers as all their valleys do, is 9.85 mₑ. At the edge's own wavevector, the next band of its spin lies 0.13 eV lower. Among the states within 0.1 eV of the edge, that vertical distance falls to zero. The other spin's edge lies about 3.10 eV lower.", "The gap of these bands, 0.49 eV, is well under HSE06's, 1.70, so their edges may be other states than the real ones, or have other shapes.", "The remaining notes are on the crystal's structure and ground state.", "The ground state's moments on plutonium are the spins alone, without the orbital moments that spin–orbit coupling brings. The real moments on plutonium, and their order, may be quite different, or they may vanish.", "The magnetic order is undecided, since the lowest states are too close to rank with confidence.", "The gap depends on the order: in r²SCAN and on the same k-points, another state, with opposed spins and no net moment, has a gap that is 0.20 eV wider."], "on_the_method": {"known_error": "We have no test on magnets or on bands as narrow as its holes', whose masses depend strongly on the functional, and whose real carriers often hop as small polarons."}}, "run_times": {"this_property": ["r²SCAN single point with band energies, 5 runs (10 atoms, 6×6×6 k-mesh, spin-polarised): from 30 s (bands at 100 k-points) to 45 s (bands at 258 k-points) on 16 vCPUs (AMD EPYC), summing to 3.2 min.", "BoltzTraP2, band interpolation and Boltzmann transport (10 atoms, 10 bands, 618 irreducible k-points): 13 s on 4 vCPUs (AMD EPYC).", "Together these used 52 vCPU-minutes."]}}